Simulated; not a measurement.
{"series": "Binding of L, with a charge of −2, to give Ru(III) with 1 × L, at a net charge of +1", "what_changes": "the ligand L", "about": "These values are gathered from the members' own records, and the series may have further members that aren't given here. A pair of members is compared in the methods that have both. The methods disagree on it if two put it in opposite orders, each by more than any stated margin, and it's otherwise too close to tell if one is within that margin. Signs are counted likewise. A percentage is null where the mean size is within the margin. Agreement between methods doesn't show that they're right.", "quantities": [{"quantity": "log₁₀ K of binding, with 12 outer waters", "methods_and_checks": ["Single points in def2-TZVPD and SMD water, with any CCSD(T) in a local approximation (DLPNO) and near its basis limit, on B3LYP-D4's structures and vibrations of the lowest forms that a learned potential proposed, at 25 °C. Any CCSD(T) has ωB97M-V's outer waters. All methods share their arrangements, which scatter by about 6 kJ/mol a solute, so small differences between members may be chance. Against 553 binding constants that were measured, or follow from measured constants, ωB97M-V's values with 12 outer waters were 2.5 powers of ten off on average (50% of their mean size), with a mean error of +1.8. The other methods' average misses were: PBE0-D3(BJ) 3.3, r²SCAN-D4 2.9, CCSD(T) 2.5 (on 131). Between like-charged cases that differ only in the ion or the ligand, the 2741 changes were off by 67% of their measured mean size, and 92% of the 1754 of a power of ten or more had the right sign. Within one oxidation state, the 2708 changes were off by 67% of their measured mean size, and 92% of the 1736 of a power of ten or more had the right sign. The check of ωB97M-V, whose marks were 2 powers of ten, 50% and 85%, was missed."], "members": [{"member": "1-hydroxyethane-1,1-diphosphonate, as C₂H₆O₇P₂²⁻", "note": "[Ru(H₂O)₆]³⁺ + C₂H₆O₇P₂²⁻ ⇌ [Ru(C₂H₆O₇P₂)(H₂O)₄]⁺ + 2 H₂O.", "ωB97M-V": 8.4, "PBE0-D3(BJ)": 10.2, "r²SCAN-D4": 9.6}, {"member": "L-aspartate, as C₄H₅NO₄²⁻", "note": "[Ru(H₂O)₆]³⁺ + C₄H₅NO₄²⁻ ⇌ [Ru(C₄H₅NO₄)(H₂O)₃]⁺ + 3 H₂O.", "ωB97M-V": 20.6, "PBE0-D3(BJ)": 23.5, "r²SCAN-D4": 22.5}, {"member": "L-cysteinate, as C₃H₅NO₂S²⁻", "note": "[Ru(H₂O)₆]³⁺ + C₃H₅NO₂S²⁻ ⇌ [Ru(C₃H₅NO₂S)(H₂O)₃]⁺ + 3 H₂O.", "ωB97M-V": 29.3, "PBE0-D3(BJ)": 32.3, "r²SCAN-D4": 32.1}, {"member": "L-glutamate, as C₅H₇NO₄²⁻", "note": "[Ru(H₂O)₆]³⁺ + C₅H₇NO₄²⁻ ⇌ [Ru(C₅H₈NO₄)(OH)(H₂O)₃]⁺ + 2 H₂O.", "ωB97M-V": 18.2, "PBE0-D3(BJ)": 20.5, "r²SCAN-D4": 20.2}, {"member": "L-malate, as C₄H₄O₅²⁻", "note": "[Ru(H₂O)₆]³⁺ + C₄H₄O₅²⁻ ⇌ [Ru(C₄H₄O₅)(H₂O)₄]⁺ + 2 H₂O.", "ωB97M-V": 11.2, "PBE0-D3(BJ)": 13.5, "r²SCAN-D4": 14.0}, {"member": "L-tartrate, as C₄H₄O₆²⁻", "note": "[Ru(H₂O)₆]³⁺ + C₄H₄O₆²⁻ ⇌ [Ru(C₄H₄O₆)(H₂O)₄]⁺ + 2 H₂O.", "ωB97M-V": 11.4, "PBE0-D3(BJ)": 12.8, "r²SCAN-D4": 13.7}, {"member": "carbonate, as CO₃²⁻", "note": "[Ru(H₂O)₆]³⁺ + CO₃²⁻ ⇌ [Ru(HCO₃)(OH)(H₂O)₄]⁺ + H₂O.", "ωB97M-V": 14.1, "PBE0-D3(BJ)": 14.3, "r²SCAN-D4": 14.6}, {"member": "catecholate, as C₆H₄O₂²⁻", "note": "[Ru(H₂O)₆]³⁺ + C₆H₄O₂²⁻ ⇌ [Ru(C₆H₄O₂)(H₂O)₄]⁺ + 2 H₂O.", "ωB97M-V": 22.8, "PBE0-D3(BJ)": 23.0, "r²SCAN-D4": 23.2}, {"member": "dipicolinate, as C₇H₃NO₄²⁻", "note": "[Ru(H₂O)₆]³⁺ + C₇H₃NO₄²⁻ ⇌ [Ru(C₇H₃NO₄)(H₂O)₃]⁺ + 3 H₂O. Its record lists a doubt.", "ωB97M-V": 17.1, "PBE0-D3(BJ)": 21.1, "r²SCAN-D4": 22.5}, {"member": "iminodiacetate, as C₄H₅NO₄²⁻", "note": "[Ru(H₂O)₆]³⁺ + C₄H₅NO₄²⁻ ⇌ [Ru(C₄H₅NO₄)(H₂O)₃]⁺ + 3 H₂O. Its record lists a doubt.", "ωB97M-V": 23.8, "PBE0-D3(BJ)": 25.7, "r²SCAN-D4": 25.6}, {"member": "maleate, as C₄H₂O₄²⁻", "note": "[Ru(H₂O)₆]³⁺ + C₄H₂O₄²⁻ ⇌ [Ru(C₄H₃O₄)(OH)(H₂O)₄]⁺ + H₂O.", "ωB97M-V": 6.8, "PBE0-D3(BJ)": 7.2, "r²SCAN-D4": 7.4}, {"member": "malonate, as C₃H₂O₄²⁻", "note": "[Ru(H₂O)₆]³⁺ + C₃H₂O₄²⁻ ⇌ [Ru(C₃H₂O₄)(H₂O)₄]⁺ + 2 H₂O.", "ωB97M-V": 12.9, "PBE0-D3(BJ)": 14.3, "r²SCAN-D4": 14.5}, {"member": "oxalate, as C₂O₄²⁻", "note": "[Ru(H₂O)₆]³⁺ + C₂O₄²⁻ ⇌ [Ru(C₂O₄)(H₂O)₄]⁺ + 2 H₂O.", "ωB97M-V": 12.3, "PBE0-D3(BJ)": 13.9, "r²SCAN-D4": 13.9}, {"member": "phosphate, as HPO₄²⁻", "note": "[Ru(H₂O)₆]³⁺ + HPO₄²⁻ ⇌ [Ru(HPO₄)(H₂O)₅]⁺ + H₂O.", "ωB97M-V": 9.1, "PBE0-D3(BJ)": 9.1, "r²SCAN-D4": 9.1}, {"member": "phthalate, as C₈H₄O₄²⁻", "note": "[Ru(H₂O)₆]³⁺ + C₈H₄O₄²⁻ ⇌ [Ru(C₈H₅O₄)(OH)(H₂O)₄]⁺ + H₂O.", "ωB97M-V": 8.4, "PBE0-D3(BJ)": 8.6, "r²SCAN-D4": 9.0}, {"member": "pyrophosphate, as H₂P₂O₇²⁻", "note": "[Ru(H₂O)₆]³⁺ + H₂P₂O₇²⁻ ⇌ [Ru(H₂P₂O₇)(H₂O)₅]⁺ + H₂O.", "ωB97M-V": 5.0, "PBE0-D3(BJ)": 5.5, "r²SCAN-D4": 4.8}, {"member": "salicylate, as C₇H₄O₃²⁻", "note": "[Ru(H₂O)₆]³⁺ + C₇H₄O₃²⁻ ⇌ [Ru(C₇H₄O₃)(H₂O)₄]⁺ + 2 H₂O.", "ωB97M-V": 18.4, "PBE0-D3(BJ)": 18.8, "r²SCAN-D4": 18.6}, {"member": "succinate, as C₄H₄O₄²⁻", "note": "[Ru(H₂O)₆]³⁺ + C₄H₄O₄²⁻ ⇌ [Ru(C₄H₅O₄)(OH)(H₂O)₄]⁺ + H₂O.", "ωB97M-V": 6.5, "PBE0-D3(BJ)": 8.0, "r²SCAN-D4": 8.1}, {"member": "sulfate, as SO₄²⁻", "note": "[Ru(H₂O)₆]³⁺ + SO₄²⁻ ⇌ [Ru(SO₄)(H₂O)₅]⁺ + H₂O. Its record lists a doubt.", "ωB97M-V": 4.1, "PBE0-D3(BJ)": 5.9, "r²SCAN-D4": 5.2}, {"member": "thioglycolate, as C₂H₂O₂S²⁻", "note": "[Ru(H₂O)₆]³⁺ + C₂H₂O₂S²⁻ ⇌ [Ru(C₂H₂O₂S)(H₂O)₄]⁺ + 2 H₂O.", "ωB97M-V": 23.2, "PBE0-D3(BJ)": 25.9, "r²SCAN-D4": 26.9}, {"member": "thiosulfate, as S₂O₃²⁻", "note": "[Ru(H₂O)₆]³⁺ + S₂O₃²⁻ ⇌ [Ru(S₂O₃)(H₂O)₅]⁺ + H₂O.", "ωB97M-V": 10.5, "PBE0-D3(BJ)": 13.2, "r²SCAN-D4": 15.0}], "agreement": {"margin": 0.5, "all methods": {"on_each_member's_sign": {"agree": 21, "disagree": 0}, "on_each_pair's_order": {"agree": 186, "disagree": 7, "too_close_to_tell": 17}}, "PBE0-D3(BJ) against ωB97M-V": {"on_each_member's_sign": {"agree": 21, "disagree": 0}, "on_each_pair's_order": {"agree": 192, "disagree": 3, "too_close_to_tell": 15}, "mean_difference": 1.58, "mean_absolute_difference_as_percent_of_the_mean_size": 11.3, "mean_absolute_difference_in_changes_between_members_as_percent_of_their_mean_size": 16.1}, "r²SCAN-D4 against ωB97M-V": {"on_each_member's_sign": {"agree": 21, "disagree": 0}, "on_each_pair's_order": {"agree": 189, "disagree": 6, "too_close_to_tell": 15}, "mean_difference": 1.73, "mean_absolute_difference_as_percent_of_the_mean_size": 12.5, "mean_absolute_difference_in_changes_between_members_as_percent_of_their_mean_size": 20.2}}}, {"quantity": "log₁₀ K of binding, with no outer waters", "methods_and_checks": ["Single points in def2-TZVPD and SMD water, with any CCSD(T) in a local approximation (DLPNO) and near its basis limit, on B3LYP-D4's structures and vibrations of the lowest forms that a learned potential proposed, at 25 °C. Each species' form was chosen by ωB97M-V, allowing for outer waters, and so needn't be its lowest without them, or in another method. Against 553 binding constants that were measured, or follow from measured constants, ωB97M-V's values with no outer waters were 9.3 powers of ten off on average (185% of their mean size), with a mean error of +9.3. The other methods' average misses were: PBE0-D3(BJ) 10.0, r²SCAN-D4 10.1, LC-ωPBE-D3(BJ) 10.4, CCSD(T) 9.1 (on 188). Between like-charged cases that differ only in the ion or the ligand, the 2741 changes were off by 121% of their measured mean size, and 93% of the 1754 of a power of ten or more had the right sign. Within one oxidation state, the 2708 changes were off by 120% of their measured mean size, and 93% of the 1736 of a power of ten or more had the right sign. The check of ωB97M-V, whose marks were 2 powers of ten, 50% and 85%, was missed."], "members": [{"member": "1-hydroxyethane-1,1-diphosphonate, as C₂H₆O₇P₂²⁻", "note": "[Ru(H₂O)₆]³⁺ + C₂H₆O₇P₂²⁻ ⇌ [Ru(C₂H₆O₇P₂)(H₂O)₄]⁺ + 2 H₂O.", "ωB97M-V": 25.9, "PBE0-D3(BJ)": 27.6, "r²SCAN-D4": 27.2, "LC-ωPBE-D3(BJ)": 26.6}, {"member": "L-aspartate, as C₄H₅NO₄²⁻", "note": "[Ru(H₂O)₆]³⁺ + C₄H₅NO₄²⁻ ⇌ [Ru(C₄H₅NO₄)(H₂O)₃]⁺ + 3 H₂O.", "ωB97M-V": 42.6, "PBE0-D3(BJ)": 45.0, "r²SCAN-D4": 45.1, "LC-ωPBE-D3(BJ)": 44.4}, {"member": "L-cysteinate, as C₃H₅NO₂S²⁻", "note": "[Ru(H₂O)₆]³⁺ + C₃H₅NO₂S²⁻ ⇌ [Ru(C₃H₅NO₂S)(H₂O)₃]⁺ + 3 H₂O.", "ωB97M-V": 60.3, "PBE0-D3(BJ)": 65.0, "r²SCAN-D4": 65.1, "LC-ωPBE-D3(BJ)": 62.9}, {"member": "L-glutamate, as C₅H₇NO₄²⁻", "note": "[Ru(H₂O)₆]³⁺ + C₅H₇NO₄²⁻ ⇌ [Ru(C₅H₈NO₄)(OH)(H₂O)₃]⁺ + 2 H₂O.", "ωB97M-V": 39.4, "PBE0-D3(BJ)": 41.9, "r²SCAN-D4": 42.3, "LC-ωPBE-D3(BJ)": 40.2}, {"member": "L-malate, as C₄H₄O₅²⁻", "note": "[Ru(H₂O)₆]³⁺ + C₄H₄O₅²⁻ ⇌ [Ru(C₄H₄O₅)(H₂O)₄]⁺ + 2 H₂O.", "ωB97M-V": 28.5, "PBE0-D3(BJ)": 29.6, "r²SCAN-D4": 31.2, "LC-ωPBE-D3(BJ)": 28.2}, {"member": "L-tartrate, as C₄H₄O₆²⁻", "note": "[Ru(H₂O)₆]³⁺ + C₄H₄O₆²⁻ ⇌ [Ru(C₄H₄O₆)(H₂O)₄]⁺ + 2 H₂O.", "ωB97M-V": 24.3, "PBE0-D3(BJ)": 25.1, "r²SCAN-D4": 26.4, "LC-ωPBE-D3(BJ)": 23.9}, {"member": "carbonate, as CO₃²⁻", "note": "[Ru(H₂O)₆]³⁺ + CO₃²⁻ ⇌ [Ru(HCO₃)(OH)(H₂O)₄]⁺ + H₂O.", "ωB97M-V": 34.6, "PBE0-D3(BJ)": 35.8, "r²SCAN-D4": 38.0, "LC-ωPBE-D3(BJ)": 33.5}, {"member": "catecholate, as C₆H₄O₂²⁻", "note": "[Ru(H₂O)₆]³⁺ + C₆H₄O₂²⁻ ⇌ [Ru(C₆H₄O₂)(H₂O)₄]⁺ + 2 H₂O.", "ωB97M-V": 46.6, "PBE0-D3(BJ)": 48.1, "r²SCAN-D4": 49.6, "LC-ωPBE-D3(BJ)": 46.1}, {"member": "dipicolinate, as C₇H₃NO₄²⁻", "note": "[Ru(H₂O)₆]³⁺ + C₇H₃NO₄²⁻ ⇌ [Ru(C₇H₃NO₄)(H₂O)₃]⁺ + 3 H₂O. Its record lists a doubt.", "ωB97M-V": 35.7, "PBE0-D3(BJ)": 39.0, "r²SCAN-D4": 41.0, "LC-ωPBE-D3(BJ)": 37.3}, {"member": "iminodiacetate, as C₄H₅NO₄²⁻", "note": "[Ru(H₂O)₆]³⁺ + C₄H₅NO₄²⁻ ⇌ [Ru(C₄H₅NO₄)(H₂O)₃]⁺ + 3 H₂O. Its record lists a doubt.", "ωB97M-V": 43.0, "PBE0-D3(BJ)": 45.2, "r²SCAN-D4": 45.5, "LC-ωPBE-D3(BJ)": 44.6}, {"member": "maleate, as C₄H₂O₄²⁻", "note": "[Ru(H₂O)₆]³⁺ + C₄H₂O₄²⁻ ⇌ [Ru(C₄H₃O₄)(OH)(H₂O)₄]⁺ + H₂O.", "ωB97M-V": 24.6, "PBE0-D3(BJ)": 25.6, "r²SCAN-D4": 27.3, "LC-ωPBE-D3(BJ)": 23.4}, {"member": "malonate, as C₃H₂O₄²⁻", "note": "[Ru(H₂O)₆]³⁺ + C₃H₂O₄²⁻ ⇌ [Ru(C₃H₂O₄)(H₂O)₄]⁺ + 2 H₂O.", "ωB97M-V": 26.9, "PBE0-D3(BJ)": 28.0, "r²SCAN-D4": 29.0, "LC-ωPBE-D3(BJ)": 27.1}, {"member": "oxalate, as C₂O₄²⁻", "note": "[Ru(H₂O)₆]³⁺ + C₂O₄²⁻ ⇌ [Ru(C₂O₄)(H₂O)₄]⁺ + 2 H₂O.", "ωB97M-V": 26.6, "PBE0-D3(BJ)": 27.1, "r²SCAN-D4": 28.2, "LC-ωPBE-D3(BJ)": 26.4}, {"member": "phosphate, as HPO₄²⁻", "note": "[Ru(H₂O)₆]³⁺ + HPO₄²⁻ ⇌ [Ru(HPO₄)(H₂O)₅]⁺ + H₂O.", "ωB97M-V": 26.4, "PBE0-D3(BJ)": 28.3, "r²SCAN-D4": 29.4, "LC-ωPBE-D3(BJ)": 26.4}, {"member": "phthalate, as C₈H₄O₄²⁻", "note": "[Ru(H₂O)₆]³⁺ + C₈H₄O₄²⁻ ⇌ [Ru(C₈H₅O₄)(OH)(H₂O)₄]⁺ + H₂O.", "ωB97M-V": 24.6, "PBE0-D3(BJ)": 26.0, "r²SCAN-D4": 27.6, "LC-ωPBE-D3(BJ)": 23.4}, {"member": "pyrophosphate, as H₂P₂O₇²⁻", "note": "[Ru(H₂O)₆]³⁺ + H₂P₂O₇²⁻ ⇌ [Ru(H₂P₂O₇)(H₂O)₅]⁺ + H₂O.", "ωB97M-V": 20.0, "PBE0-D3(BJ)": 21.7, "r²SCAN-D4": 22.0, "LC-ωPBE-D3(BJ)": 20.4}, {"member": "salicylate, as C₇H₄O₃²⁻", "note": "[Ru(H₂O)₆]³⁺ + C₇H₄O₃²⁻ ⇌ [Ru(C₇H₄O₃)(H₂O)₄]⁺ + 2 H₂O.", "ωB97M-V": 39.0, "PBE0-D3(BJ)": 40.3, "r²SCAN-D4": 41.5, "LC-ωPBE-D3(BJ)": 38.9}, {"member": "succinate, as C₄H₄O₄²⁻", "note": "[Ru(H₂O)₆]³⁺ + C₄H₄O₄²⁻ ⇌ [Ru(C₄H₅O₄)(OH)(H₂O)₄]⁺ + H₂O.", "ωB97M-V": 26.8, "PBE0-D3(BJ)": 28.5, "r²SCAN-D4": 30.1, "LC-ωPBE-D3(BJ)": 26.2}, {"member": "sulfate, as SO₄²⁻", "note": "[Ru(H₂O)₆]³⁺ + SO₄²⁻ ⇌ [Ru(SO₄)(H₂O)₅]⁺ + H₂O. Its record lists a doubt.", "ωB97M-V": 20.3, "PBE0-D3(BJ)": 22.0, "r²SCAN-D4": 23.5, "LC-ωPBE-D3(BJ)": 20.0}, {"member": "thioglycolate, as C₂H₂O₂S²⁻", "note": "[Ru(H₂O)₆]³⁺ + C₂H₂O₂S²⁻ ⇌ [Ru(C₂H₂O₂S)(H₂O)₄]⁺ + 2 H₂O.", "ωB97M-V": 48.0, "PBE0-D3(BJ)": 52.0, "r²SCAN-D4": 53.6, "LC-ωPBE-D3(BJ)": 49.2}, {"member": "thiosulfate, as S₂O₃²⁻", "note": "[Ru(H₂O)₆]³⁺ + S₂O₃²⁻ ⇌ [Ru(S₂O₃)(H₂O)₅]⁺ + H₂O.", "ωB97M-V": 27.6, "PBE0-D3(BJ)": 32.3, "r²SCAN-D4": 34.3, "LC-ωPBE-D3(BJ)": 28.1}], "agreement": {"margin": 0.5, "all methods": {"on_each_member's_sign": {"agree": 21, "disagree": 0}, "on_each_pair's_order": {"agree": 190, "disagree": 2, "too_close_to_tell": 18}}, "PBE0-D3(BJ) against ωB97M-V": {"on_each_member's_sign": {"agree": 21, "disagree": 0}, "on_each_pair's_order": {"agree": 194, "disagree": 1, "too_close_to_tell": 15}, "mean_difference": 2.02, "mean_absolute_difference_as_percent_of_the_mean_size": 6.1, "mean_absolute_difference_in_changes_between_members_as_percent_of_their_mean_size": 11.1}, "r²SCAN-D4 against ωB97M-V": {"on_each_member's_sign": {"agree": 21, "disagree": 0}, "on_each_pair's_order": {"agree": 193, "disagree": 1, "too_close_to_tell": 16}, "mean_difference": 3.15, "mean_absolute_difference_as_percent_of_the_mean_size": 9.6, "mean_absolute_difference_in_changes_between_members_as_percent_of_their_mean_size": 12.4}, "LC-ωPBE-D3(BJ) against ωB97M-V": {"on_each_member's_sign": {"agree": 21, "disagree": 0}, "on_each_pair's_order": {"agree": 193, "disagree": 0, "too_close_to_tell": 17}, "mean_difference": 0.262, "mean_absolute_difference_as_percent_of_the_mean_size": 2.5, "mean_absolute_difference_in_changes_between_members_as_percent_of_their_mean_size": 10.3}}}, {"quantity": "the product's shortest bond from the centre to that ligand, in Å", "methods_and_checks": ["B3LYP-D4 in C-PCM water, with no outer waters. Each species' form was chosen by ωB97M-V, allowing for outer waters, and so needn't be its lowest without them, or in another method."], "members": [{"member": "1-hydroxyethane-1,1-diphosphonate, as C₂H₆O₇P₂²⁻", "note": "In [Ru(C₂H₆O₇P₂)(H₂O)₄]⁺.", "B3LYP-D4": 2.011}, {"member": "L-aspartate, as C₄H₅NO₄²⁻", "note": "In [Ru(C₄H₅NO₄)(H₂O)₃]⁺.", "B3LYP-D4": 1.983}, {"member": "L-cysteinate, as C₃H₅NO₂S²⁻", "note": "In [Ru(C₃H₅NO₂S)(H₂O)₃]⁺.", "B3LYP-D4": 2.042}, {"member": "L-glutamate, as C₅H₇NO₄²⁻", "note": "In [Ru(C₅H₈NO₄)(OH)(H₂O)₃]⁺.", "B3LYP-D4": 2.001}, {"member": "L-malate, as C₄H₄O₅²⁻", "note": "In [Ru(C₄H₄O₅)(H₂O)₄]⁺.", "B3LYP-D4": 1.911}, {"member": "L-tartrate, as C₄H₄O₆²⁻", "note": "In [Ru(C₄H₄O₆)(H₂O)₄]⁺.", "B3LYP-D4": 1.917}, {"member": "carbonate, as CO₃²⁻", "note": "In [Ru(HCO₃)(OH)(H₂O)₄]⁺.", "B3LYP-D4": 2.024}, {"member": "catecholate, as C₆H₄O₂²⁻", "note": "In [Ru(C₆H₄O₂)(H₂O)₄]⁺.", "B3LYP-D4": 1.986}, {"member": "dipicolinate, as C₇H₃NO₄²⁻", "note": "In [Ru(C₇H₃NO₄)(H₂O)₃]⁺.", "B3LYP-D4": 1.967}, {"member": "iminodiacetate, as C₄H₅NO₄²⁻", "note": "In [Ru(C₄H₅NO₄)(H₂O)₃]⁺.", "B3LYP-D4": 1.979}, {"member": "maleate, as C₄H₂O₄²⁻", "note": "In [Ru(C₄H₃O₄)(OH)(H₂O)₄]⁺.", "B3LYP-D4": 2.029}, {"member": "malonate, as C₃H₂O₄²⁻", "note": "In [Ru(C₃H₂O₄)(H₂O)₄]⁺.", "B3LYP-D4": 1.97}, {"member": "oxalate, as C₂O₄²⁻", "note": "In [Ru(C₂O₄)(H₂O)₄]⁺.", "B3LYP-D4": 2.002}, {"member": "phosphate, as HPO₄²⁻", "note": "In [Ru(HPO₄)(H₂O)₅]⁺.", "B3LYP-D4": 1.973}, {"member": "phthalate, as C₈H₄O₄²⁻", "note": "In [Ru(C₈H₅O₄)(OH)(H₂O)₄]⁺.", "B3LYP-D4": 2.026}, {"member": "pyrophosphate, as H₂P₂O₇²⁻", "note": "In [Ru(H₂P₂O₇)(H₂O)₅]⁺.", "B3LYP-D4": 1.992}, {"member": "salicylate, as C₇H₄O₃²⁻", "note": "In [Ru(C₇H₄O₃)(H₂O)₄]⁺.", "B3LYP-D4": 1.929}, {"member": "succinate, as C₄H₄O₄²⁻", "note": "In [Ru(C₄H₅O₄)(OH)(H₂O)₄]⁺.", "B3LYP-D4": 2.048}, {"member": "sulfate, as SO₄²⁻", "note": "In [Ru(SO₄)(H₂O)₅]⁺.", "B3LYP-D4": 1.984}, {"member": "thioglycolate, as C₂H₂O₂S²⁻", "note": "In [Ru(C₂H₂O₂S)(H₂O)₄]⁺.", "B3LYP-D4": 2.037}, {"member": "thiosulfate, as S₂O₃²⁻", "note": "In [Ru(S₂O₃)(H₂O)₅]⁺.", "B3LYP-D4": 2.252}]}]}